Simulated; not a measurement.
{"material": "amorphous Si₇₆Zr₁₅Al₉ oxide", "family": "silicate glasses and oxynitrides", "design": {"base": "Si", "second": "Al", "second_percent": 9, "third": "Zr", "third_percent": 15, "fourth": null, "fourth_percent": 0, "nitrogen": 0}, "nominal_atomic_percent": {"Al": 3.05, "O": 66.16, "Si": 25.72, "Zr": 5.08}, "method": "One cell of this glass, which learned potentials quenched from the melt and DFT then relaxed. One cell's values scatter about the glass's. Springs kept the hot anions from pairing. So fast a quench leaves more disorder than a real glass has, and the composition may really crystallise or unmix. VASP then calculated the cells in r²SCAN+rVV10 at one k-point, without spin. A learned potential proposes how the ions follow a strain or a field, and directions in which it slides are pinned. That can leave one cell's modulus a fifth too high. The moduli are Voigt's averages, an upper bound. Neighbours are counted within 1.32 times the cation's usual distance to its three nearest anions, and their means are over the cations. The mean bond length averages each kind of bond's median. The formation energy is from the elements' crystals and molecules, with no correction. The electrons' responses are plain r²SCAN's. The spectrum is of independent electrons on a finer mesh, with the empty bands raised by HSE06's shift. Tauc's line is fitted where α is 30,000 to 200,000 per cm, and no gap is given where it ends well below the cells' lowest transitions. The index is at 633 nm, from ε∞ in a finite field, with that spectrum's dispersion.", "check_against_measurements": {"summary": "Against measurements on dense films and bulk glasses of oxides and oxynitrides, this method's mean error, and its root-mean-square error in a change, were: density 1% low and 5% (45 cases); Young's modulus 18% low and 21% (29 cases); index 1% high and 3% (34 cases); dielectric constant κ 3% low and 37% (76 cases); Tauc gap 13% low and 23% (31 cases, and 1 with no value). Over amorphous materials of all sorts, they were 1% high and 2% for 50 bond lengths, and 1% high and 13% for 53 coordination numbers. No formation energy or thermal conductivity was compared.", "properties": {"density": {"bar": "met", "least_change_taken_as_resolved": "12%"}, "Young's modulus": {"bar": "missed, with an error in a change of 21% (23% among films), against a bar of 11% and 64% for predicting no change", "least_change_taken_as_resolved": "26%"}, "refractive index": {"bar": "missed, with an error in a change of 4.1% among films, against a bar of 3.5% and 19% for predicting no change", "least_change_taken_as_resolved": "7%"}, "dielectric constant κ": {"bar": "missed, with an error in a change of 37% (45% among films), against a bar of 15% and 90% for predicting no change", "least_change_taken_as_resolved": "57%"}, "Tauc gap": {"bar": "missed, with an error in a change of 23%, against a bar of 9% and 39% for predicting no change", "least_change_taken_as_resolved": "26%"}, "mean bond length": {"bar": "missed, with an error in a change of 2.7% among films, against a bar of 2% and 22% for predicting no change", "least_change_taken_as_resolved": "4%"}, "mean coordination number": {"bar": "missed, with an error in a change of 13% (15% among films), against a bar of 10% and 69% for predicting no change", "least_change_taken_as_resolved": "17%"}}}, "atoms_in_the_cell": {"Al": 2, "O": 65, "Si": 26, "Zr": 5}, "density_g_per_cm3": 2.401, "youngs_modulus_gpa": 53.177, "mean_coordination": 4.121, "mean_bond_length_angstrom": 1.692, "formation_energy_ev_per_atom": -3.044, "static_dielectric_constant": 4.441, "refractive_index": 1.507, "tauc_gap_ev": 6.073, "bulk_modulus_gpa": 30.261, "shear_modulus_gpa": 22.026, "electronic_dielectric_constant": 2.239, "hse06_gap_between_levels_at_gamma_ev": 5.966, "failures": [], "structure_from_the_learned_potential": {"cubic_cell_side_angstrom": 11.667, "positions_angstrom": {"Al": [[2.111, 1.227, 9.814], [8.114, 0.908, 9.476]], "O": [[9.241, 11.652, 10.349], [1.744, 8.089, 5.615], [1.621, 10.536, 6.677], [7.263, 6.861, 11.252], [5.033, 11.244, 11.408], [7.146, 3.07, 7.794], [0.127, 6.903, 9.351], [9.297, 4.547, 8.13], [7.408, 8.005, 8.801], [8.57, 11.261, 5.411], [6.049, 4.56, 0.415], [8.316, 7.844, 6.26], [7.507, 11.665, 0.877], [0.133, 9.825, 8.709], [6.291, 9.373, 6.78], [4.514, 8.677, 11.263], [5.479, 7.053, 2.167], [2.85, 1.224, 2.125], [2.561, 4.798, 5.573], [0.541, 11.63, 1.877], [3.131, 8.175, 2.929], [0.242, 5.995, 6.265], [10.759, 2.938, 11.28], [6.17, 2.268, 1.799], [9.8, 10.385, 2.067], [1.056, 0.648, 8.56], [0.717, 5.01, 11.357], [8.686, 2.249, 1.094], [3.245, 6.674, 9.919], [0.177, 3.536, 6.183], [6.457, 0.569, 9.446], [1.941, 0.414, 11.345], [2.799, 10.375, 1.558], [7.022, 9.439, 11.083], [7.057, 4.889, 9.647], [9.306, 5.53, 4.794], [11.122, 10.001, 0.069], [3.927, 9.624, 5.858], [0.613, 9.064, 2.301], [3.238, 6.724, 0.808], [5.287, 2.243, 11.05], [9.303, 8.55, 10.655], [3.676, 5.648, 3.265], [10.827, 11.407, 6.886], [8.674, 4.64, 11.658], [8.485, 2.678, 9.996], [1.158, 6.095, 3.851], [1.791, 4.635, 8.024], [3.785, 0.919, 9.404], [10.951, 7.865, 4.609], [8.7, 9.99, 7.726], [3.834, 3.482, 1.269], [5.922, 9.543, 1.75], [5.746, 8.48, 4.294], [7.742, 0.912, 3.308], [1.788, 8.478, 11.049], [6.005, 10.958, 4.657], [2.21, 3.54, 3.378], [9.016, 2.819, 5.879], [8.559, 0.927, 7.661], [2.088, 10.225, 4.117], [7.877, 7.984, 2.94], [6.767, 1.468, 5.713], [1.159, 2.905, 1.181], [1.584, 2.896, 10.203]], "Si": [[6.299, 8.308, 2.763], [2.159, 9.437, 2.705], [0.618, 7.081, 5.048], [7.259, 0.291, 4.693], [7.656, 8.777, 7.393], [2.042, 0.128, 1.221], [7.766, 8.125, 10.373], [3.212, 7.706, 11.16], [9.211, 3.113, 11.526], [5.098, 0.799, 10.285], [7.494, 1.324, 1.76], [9.256, 11.242, 6.879], [2.331, 9.619, 5.589], [7.831, 2.134, 6.683], [7.215, 5.254, 11.228], [3.873, 6.891, 2.269], [0.655, 3.406, 11.414], [8.028, 3.906, 8.863], [11.355, 10.27, 1.676], [5.457, 9.614, 5.404], [2.393, 5.014, 3.978], [5.538, 9.788, 0.172], [0.536, 11.069, 7.751], [5.308, 3.125, 0.718], [2.544, 2.796, 1.989], [1.284, 4.66, 6.542]], "Zr": [[1.559, 5.641, 9.685], [10.083, 4.438, 6.258], [9.04, 7.416, 4.49], [11.639, 8.673, 10.221], [8.959, 10.424, 0.161]]}}, "structure_relaxed_by_dft": {"cubic_cell_side_angstrom": 11.64, "positions_angstrom": {"Al": [[2.104, 1.256, 9.79], [8.103, 0.907, 9.458]], "O": [[9.241, 11.637, 10.329], [1.742, 8.077, 5.626], [1.64, 10.533, 6.674], [7.239, 6.86, 11.25], [5.007, 11.234, 11.37], [7.108, 3.068, 7.775], [0.144, 6.849, 9.328], [9.269, 4.543, 8.1], [7.382, 7.975, 8.782], [8.548, 11.228, 5.404], [6.022, 4.557, 0.427], [8.325, 7.813, 6.249], [7.48, 11.636, 0.869], [0.122, 9.786, 8.667], [6.29, 9.346, 6.761], [4.503, 8.66, 11.233], [5.482, 7.025, 2.137], [2.854, 1.217, 2.152], [2.566, 4.797, 5.57], [0.55, 11.591, 1.866], [3.157, 8.16, 2.934], [0.249, 5.981, 6.264], [10.725, 2.931, 11.246], [6.134, 2.258, 1.802], [9.779, 10.348, 2.066], [1.03, 0.658, 8.566], [0.704, 5.015, 11.393], [8.65, 2.247, 1.088], [3.25, 6.646, 9.89], [0.177, 3.516, 6.162], [6.447, 0.572, 9.416], [1.971, 0.455, 11.33], [2.813, 10.347, 1.55], [7.003, 9.432, 11.049], [7.029, 4.893, 9.628], [9.289, 5.517, 4.757], [11.103, 9.97, 0.06], [3.929, 9.585, 5.821], [0.628, 9.022, 2.279], [3.216, 6.71, 0.806], [5.278, 2.253, 11.018], [9.282, 8.524, 10.628], [3.679, 5.631, 3.261], [10.806, 11.394, 6.867], [8.649, 4.642, 11.635], [8.454, 2.679, 9.97], [1.157, 6.097, 3.85], [1.789, 4.592, 8.016], [3.77, 0.952, 9.361], [10.925, 7.866, 4.607], [8.687, 9.966, 7.724], [3.803, 3.478, 1.265], [5.894, 9.528, 1.746], [5.778, 8.426, 4.283], [7.73, 0.92, 3.305], [1.777, 8.462, 11.015], [5.998, 10.907, 4.616], [2.177, 3.543, 3.379], [8.976, 2.807, 5.853], [8.537, 0.93, 7.649], [2.069, 10.201, 4.105], [7.884, 7.97, 2.873], [6.728, 1.443, 5.71], [1.141, 2.863, 1.192], [1.574, 2.932, 10.189]], "Si": [[6.3, 8.283, 2.737], [2.169, 9.407, 2.697], [0.613, 7.075, 5.054], [7.237, 0.282, 4.679], [7.653, 8.746, 7.376], [2.057, 0.13, 1.225], [7.739, 8.109, 10.351], [3.201, 7.69, 11.126], [9.178, 3.113, 11.495], [5.082, 0.813, 10.245], [7.464, 1.321, 1.759], [9.236, 11.219, 6.87], [2.332, 9.606, 5.581], [7.794, 2.126, 6.668], [7.186, 5.253, 11.211], [3.876, 6.87, 2.258], [0.637, 3.408, 11.415], [7.995, 3.908, 8.836], [11.337, 10.23, 1.668], [5.463, 9.57, 5.381], [2.389, 5.014, 3.976], [5.518, 9.78, 0.169], [0.535, 11.051, 7.736], [5.282, 3.123, 0.721], [2.527, 2.785, 2.003], [1.284, 4.637, 6.534]], "Zr": [[1.577, 5.579, 9.694], [10.05, 4.415, 6.221], [9.02, 7.401, 4.458], [11.596, 8.624, 10.181], [8.941, 10.403, 0.159]]}}, "run_times": ["melt and quench on the learned potential PET-MAD-S 1.6, 6 runs (98 to 103 atoms): 6,642 to 7,343 s each on 4 vCPUs (AMD EPYC).", "r²SCAN+rVV10 relaxation in VASP, 6 runs (98 to 103 atoms): 316 to 605 s each on 16 vCPUs (AMD EPYC, Intel Xeon).", "r²SCAN response to a field in VASP, 4 runs (98 to 103 atoms): 1,119 to 1,695 s each on 16 vCPUs (AMD EPYC, Intel Xeon).", "r²SCAN response to a field in VASP (again, by damped steps, as the Born charges had missed their sum rule), 4 runs (98 to 103 atoms): 1,140 to 2,382 s each on 16 vCPUs (AMD EPYC, Intel Xeon).", "r²SCAN+rVV10 force constants in VASP, 4 runs (98 to 103 atoms): 420 to 606 s each on 16 vCPUs (AMD EPYC, Intel Xeon).", "r²SCAN+rVV10 elastic constants in VASP, 6 runs (98 to 103 atoms): 708 to 4,322 s each on 16 vCPUs (AMD EPYC, Intel Xeon).", "HSE06 levels in VASP, 4 runs (98 to 103 atoms): 169 to 243 s each on 16 vCPUs (AMD EPYC).", "r²SCAN optical spectrum in VASP, 4 runs (98 to 103 atoms): 540 to 913 s each on 16 vCPUs (AMD EPYC, Intel Xeon)."]}